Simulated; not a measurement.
{"formula": "CaAu2SnSe4", "space_group": "I222", "property": "Bader charges", "method": {"name": "r²SCAN+rVV10, with Bader's analysis of the density", "program": "our DFT code", "known_error": "In our tests on over 100 crystals, our DFT code's and VASP's mean charges of an element differed by 0.01 e in the median, and by about 0.3 e at most, in perchlorates, where our DFT code's match a calculation with all the electrons."}, "notes": ["A Bader charge is not an oxidation state: in a salt it's usually smaller, and in an alloy it also counts how the atoms share the space.", "Our own script averages the atoms' charges, and gives any maximum of the density on a bond between two like atoms of a non-metal or metalloid to those atoms.", "The values leave out spin–orbit coupling.", "The remaining notes are on the crystal's structure and ground state.", "The gap in r²SCAN+rVV10 is typically 20 to 30% too narrow, by our tests."], "structure": {"cell": {"a": 6.697, "b": 7.294, "c": 8.876}, "sites": [["Ca", "2a", 0, 0, 0], ["Au", "4h", 0.5, 0.2853, 0], ["Sn", "2d", 0, 0.5, 0], ["Se", "8k", 0.2111, 0.288, 0.8337]], "relaxed_in": "r²SCAN+rVV10", "starting_structure": "a calculated one from the Alexandria database"}, "values": {"mean_charges_e": {"Ca": 1.54, "Au": -0.05, "Sn": 1.23, "Se": -0.67}, "mean_basin_volumes_Å3": {"Ca": 15.7, "Au": 28.0, "Sn": 19.8, "Se": 31.3}}, "ground_state": {"method": "r²SCAN+rVV10", "program": "our DFT code", "energy_above_hull_meV_per_atom": 93, "magnetic_order": "none"}, "run_times": {"this_property": ["Our DFT code, r²SCAN+rVV10 single point with Bader charges (8 atoms, 192 k-points): 34 s on 4 vCPUs (AMD EPYC)."]}}